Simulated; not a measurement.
{"step": "WBr5* + H* → WBr4* + HBr*", "covered_by": "H*, 9 in the cell, or 7.2 a nm²", "face": "tetragonal WSi₂(112)", "about": "Part of a network of reactions for the thermal atomic layer deposition of WSi2 on itself. The slab was cut from the crystal at rev-vdW-DF2's lattice (a = 3.226, c = 7.858 Å), and is 8.4 Å thick, with its lowest 57% of atoms held and Si outermost. In rev-vdW-DF2 it had the lowest surface energy of 19 endings of 9 low-index faces that aren't polar, each in its smallest cell, at chemical potentials midway between those of the film's equilibria with its two neighbouring solids. In rev-vdW-DF2's tests of this slab with Cl, CO and an adatom, a finer k-mesh than the energies' moved an energy of adsorption by up to 0.005 eV (0.3%), a wider cell (where the site was the same) by 0.04 eV (2.4%), and more held layers by 0.09 eV (5.5%), where the percentages are of those energies' mean size. Its outer atoms shift off their symmetric places, in patterns that lie within 0.02 eV a cell of one another. The film is taken to be this form of the crystal, though it may grow in another, or be amorphous.", "method": "Plane-wave PAW DFT in our DFT code. rev-vdW-DF2 made the structures and vibrations, from starts that learned potentials proposed, and r²SCAN+rVV10, optB88-vdW and RPBE are single points on those structures. optB88-vdW is close kin to rev-vdW-DF2, so their agreement shows little. RPBE has no dispersion, so it binds large fragments too weakly, to the slab and to each other. A star marks what is adsorbed. Energies are electronic, with no zero-point energy unless they say so. PET-MAD ran with D3 dispersion. The slab is W24Si60, with its lowest 48 atoms held, in a cell of 1.24 nm² by 25 Å, with a dipole correction. Its k-mesh is 2×2 shifted for structures and 3×3 for energies, which are extrapolated from a Gaussian smearing of 0.2 eV. Each energy had a search for lower electronic states. rev-vdW-DF2's also tested for a magnet, and the other methods have spin only where it found one. In a bond or a structure the slab's atoms are marked (s) and the layer's (l), and z is from the slab's highest atom under the layer alone. Atoms count as bonded within 1.22 times the sum of their covalent radii plus 0.1 Å, and hollows of different stacking aren't told apart. Wavenumbers are with the slab held still, so by the reduced mass the stretch of a bond to one of its atoms is too low, by up to about half where that atom is much the lighter. The layer is held still too, so the stretch of a heavy atom's bond to one of its light atoms can be several times too low. The layer's copies are spectators, and whatever the equation names is added to them. Every structure has that same count, which stay whole on the slab but are arranged anew, and its energy is taken against the layer alone, as its own search arranged it, which needn't be the lowest way. What is added can squeeze the spectators into the rest of a small cell, which can cost more than on a wide face at this coverage. Only a metal atom that is added, bare or in a complex, may bond to spectators, and not if one of its ligands is their like. Any other bond to one counts as another species, and so as another step. Whether such a layer would form, or last at a process's temperature, isn't tested here. Each reactant and product is at its lowest found, in a cell of its own with the whole layer. But WBr5* was sought by landing the free molecule, so a lower form may lie behind a barrier. A path may pass through such a form, and the values still count from the given one.", "the_layer_alone_in_rev-vdW-DF2": {"copies_by_their_bonds": {"H to 1 Si": 6, "H to 1 W": 3}}, "search": "The learned potential PET-MAD began 18 scans and 40 guesses with the bonds half made, tried tops in 96 further arrangements of the spectators, and refined the lowest. DFT tried 3 of its lowest paths, and a lower one may exist. Moves between sites, of the spectators too, are taken to be faster than the step.", "known_errors": ["Against 15 barriers of small molecules on Ru, Rh, Ir and NiAl, derived from measurements (three are those of functionals that match molecular beams, one of them RPBE), the mean absolute error was 0.41 eV (46% of the mean size) in rev-vdW-DF2, 0.50 (55%) in r²SCAN+rVV10, 0.35 (39%) in optB88-vdW and 0.16 (18%) in RPBE. On average rev-vdW-DF2 put the 7 from the gas 0.56 eV (77%) too low, the 5 splittings on the surface 0.29 eV (31%) too low and the 3 recombinations 0.28 eV (22%) too high. In rev-vdW-DF2, 29 differences between them of over 0.2 eV (0.87 on average) were 58% off, and 86% had the right sign. So rev-vdW-DF2 missed our pass mark (0.2 eV and 25%, with differences under 50% off and 85% right in sign). RPBE met it. Trends between faces are barely tested. No measured case had a halogen, a precursor or a large ligand, or was on Mo or a silicide.", "In all 26 whole reactions that were checked against tabulated enthalpies (of metal halides, carbonyls and RuO₄), all four methods put the way from the gaseous precursor to the film too far uphill, by a mean 1.6 to 1.9 eV a molecule (47% to 57% of the mean size). Their spread doesn't show this error, and how it's shared among the steps is unknown.", "That check is of clean faces. Among spectators only two values were checked, water's binding among O on Ru and CO's barrier to burning among O on Rh (with 0.44 of a layer, against the measured 0.5), and the mean absolute error was 0.18 eV (20% of the mean size) in rev-vdW-DF2, 0.33 (37%) in r²SCAN+rVV10, 0.18 (21%) in optB88-vdW and 0.27 (30%) in RPBE. These are too few for a pass.", "A lower arrangement may exist. A fragment that is no step's reactant has seldom had such a start.", "Of 161 random states and tops on covered faces, a search twice as long from another seed found one lower by over 0.1 eV for 29 (18%), by 1.12 eV at most, and only a higher one for 25. It found one for 1 of the 2 that had none.", "In 14 random cases with no spin in the narrower cells, VASP's r²SCAN+rVV10 gave the saddles' heights over their two ends within 0.008 eV of this program's on average (1.0% of their mean size), and 0.04 eV at worst."], "outcome": "The top is a saddle that was converged on DFT's forces, with a negative curvature along its mode. DFT relaxations from its two sides gave the structures before and after it. Those could stop at 0.05 eV/Å, so either may be a shelf and no true minimum.", "top_above_the_reactants_eV": {"covered": {"rev-vdW-DF2": 2.15, "r²SCAN+rVV10": 2.2, "optB88-vdW": 2.09, "RPBE": 2.1, "range": "0.11 eV, 5% of their mean size (0.11 eV without RPBE)"}, "clean": {"r²SCAN+rVV10": 2.26, "optB88-vdW": 1.93, "RPBE": 2.02}}, "rise_of_the_top_from_the_clean_face_eV": {"r²SCAN+rVV10": 2.08, "optB88-vdW": 2.01, "RPBE": 2.3, "signs": "agree"}, "rates": {"about": "By transition-state theory, at kT/h over the highest in free energy of the top and the two sides, with no tunnelling, diffusion or count of equivalent paths. Where two fragments meet, a constant is per site, and is to be multiplied by both coverages. The adsorbate's atoms vibrate harmonically on a rigid slab, with imaginary modes and those under 50 cm⁻¹ raised to that, which understates the entropy of what is loosely bound. They leave out the layer's own vibrations and the entropy of its arrangements. The products apart have no energy here, so no rise to them is counted.", "°C": [200, 300, 400], "forward": {"rev-vdW-DF2_zero_point_change_to_the_top_eV": -0.07, "rev-vdW-DF2_prefactor_over_the_top_at_300_°C_per_s": "1.2e+13", "log10_rate_constant_per_s": {"rev-vdW-DF2": [-9.2, -5.2, -2.5], "r²SCAN+rVV10": [-9.7, -5.7, -2.8], "optB88-vdW": [-8.5, -4.7, -2.0], "RPBE": [-8.7, -4.8, -2.1], "range": [1.2, 1.0, 0.8], "range_without_RPBE": [1.2, 1.0, 0.8]}}}, "in_rev-vdW-DF2": {"apart": {"WBr5*": "W to 2 Si; Br to 1 Si", "H*": "H to 1 Si"}, "along_the_path": {"before": {"eV_against_the_top_on_the_structures_mesh": -1.1, "parting_W1–Br3_Å": 2.55, "forming_Br3–H7_Å": 2.76, "bonded": "W to 2 Si; Br to 1 Si; H to 1 Si and 1 W"}, "top": {"eV_against_the_top_on_the_structures_mesh": 0.0, "parting_W1–Br3_Å": 3.51, "forming_Br3–H7_Å": 1.5, "bonded": "W to 2 Si; Br to 1 Si"}, "after": {"eV_against_the_top_on_the_structures_mesh": -0.7, "parting_W1–Br3_Å": 5.04, "forming_Br3–H7_Å": 1.47, "bonded": "W to 2 Si; Br to 1 Si"}}, "at_the_top": {"bonds_to_the_slab_Å": {"W1–Si(s)": [2.48, 2.64], "Br5–Si(s)": [2.42]}, "own_bonds_Å": {"W1–Br2": 2.49, "W1–Br4": 2.48, "W1–Br5": 2.75, "W1–Br6": 2.51, "Br3–H7": 1.5}, "bader_charge_e": -0.64, "bader_charges_e": {"W1": 1.19, "Br2": -0.41, "Br3": -0.2, "Br4": -0.4, "Br5": -0.49, "Br6": -0.43, "H7": 0.12}, "work_function_eV": {"the_layer_alone": 4.82, "with_it": 5.42}, "moment_of_the_cell_μB": 0.89, "wavenumbers_cm-1": "52i 28 31 45 55 64 71 75 86 89 94 104 122 132 170 194 219 224 349 441 1704", "to_the_nearest_spectators_Å": ["Br4–H(l) 2.90", "Br5–H(l) 2.94", "Br4–H(l) 2.95"], "structure_Å": "W1 0.00 0.00 1.89; Br2 0.15 0.44 4.34; Br3 3.32 0.81 2.66; Br4 -2.37 -0.68 2.17; Br5 -0.84 2.61 2.15; Br6 1.05 -2.22 2.40; H7 3.48 1.09 1.19; Si(s) -1.01 0.62 -0.47; Si(s) 1.48 0.35 -0.07; Si(s) -1.51 3.09 -0.12; H(l) -1.61 -3.38 1.45; H(l) 0.77 4.02 0.13; H(l) -5.09 0.24 1.51"}}, "run_times": ["a search for a fragment's layers with the learned potential PET-MAD (113 atoms): 2,451 s on 16 vCPUs (AMD EPYC).", "anneals by molecular dynamics, and relaxations with a learned potential, and not DFT (93 atoms): 118 s on one shared H100.", "relaxations with a learned potential, and not DFT (93 atoms): 2 s on one shared H100.", "rev-vdW-DF2 relaxation of a slab in our DFT code, 5 runs (93 atoms): 58 to 117 s each on 16 vCPUs (AMD EPYC, Intel Xeon).", "rev-vdW-DF2 single point on a slab in our DFT code, with a search for lower electronic states, 4 runs (93 to 100 atoms): 22 to 263 s each on 16 vCPUs (AMD EPYC, Intel Xeon).", "a search for a fragment's poses with the learned potential PET-MAD (90 atoms): 1,563 s on 16 vCPUs (Intel Xeon).", "a search for a step's saddles with the learned potential PET-MAD, 2 runs (91 to 100 atoms): 2,764 to 2,845 s each on 16 vCPUs (AMD EPYC).", "a search for a fragment's poses among spectators with the learned potential PET-MAD (99 atoms): 796 s on 16 vCPUs (Intel Xeon).", "rev-vdW-DF2 search for a saddle and its ends in our DFT code, with the learned potential PET-MAD choosing the steps (100 atoms): 3,486 s on 16 vCPUs (Intel Xeon).", "r²SCAN+rVV10 single point on a slab in our DFT code, with a search for lower electronic states, 2 runs (93 to 100 atoms): 100 to 618 s each on 16 vCPUs (AMD EPYC, Intel Xeon).", "optB88-vdW single point on a slab in our DFT code, with a search for lower electronic states, 2 runs (93 to 100 atoms): 29 to 270 s each on 16 vCPUs (AMD EPYC, Intel Xeon).", "RPBE single point on a slab in our DFT code, with a search for lower electronic states, 2 runs (93 to 100 atoms): 25 to 234 s each on 16 vCPUs (AMD EPYC, Intel Xeon).", "rev-vdW-DF2 force constants of an adsorbate by finite differences in our DFT code, 2 runs (100 atoms): 1,000 to 1,680 s each on 16 vCPUs (Intel Xeon)."]}